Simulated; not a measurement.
{"formula": "Sn6SbTe3Se2", "space_group": "C2/m", "property": "relaxed structure and formation energy", "method": {"name": "r²SCAN+rVV10", "program": "dft"}, "notes": ["A learned potential took the relaxation's first steps, and DFT finished it. No distortion of lower symmetry was looked for, except any that an order of spins or orbitals brings, so the crystal may be unstable against one.", "The values with spin–orbit coupling rest on a further run, with no atom moved. All the others leave it out.", "The hull is built from a list of measured and predicted phases of these elements, in the same method. Most of those were relaxed by a learned potential and then loosely by DFT, which in a few left the potential's cell as it was.", "The states at the Fermi level are averaged over about 0.1 eV.", "A label such as Sn1 counts that element's sites, in the structure's order.", "Our list of phases has no other structure of this formula, so none was compared."], "structure": {"cell": {"a": 7.548, "b": 13.09, "c": 7.544, "beta": 109.35}, "sites": [["Sn", "4i", 0.2544, 0, 0.7612], ["Sn", "8j", 0.2455, 0.1678, 0.234], ["Sb", "2a", 0, 0, 0], ["Te", "2d", 0, 0.5, 0.5], ["Te", "4h", 0, 0.162, 0.5], ["Se", "4g", 0, 0.3311, 0]], "relaxed_in": "r²SCAN+rVV10", "before_relaxation": {"source": "a calculated one from the Alexandria database", "space_group": "C2/m", "cell": {"a": 7.644, "b": 13.286, "c": 7.61, "beta": 109.56}, "sites": [["Sn", "4i", 0.2556, 0, 0.7617], ["Sn", "8j", 0.246, 0.168, 0.2344], ["Sb", "2a", 0, 0, 0], ["Te", "2d", 0, 0.5, 0.5], ["Te", "4h", 0, 0.1621, 0.5], ["Se", "4g", 0, 0.3312, 0]]}}, "values": {"formation_energy_eV_per_atom": -0.264, "energy_above_hull_meV_per_atom": 39, "cohesive_energy_eV_per_atom": 3.31, "band_gap_eV": 0.0, "states_at_fermi_level_per_eV_per_atom": 0.34, "unenhanced_sommerfeld_coefficient_mJ_per_K2_per_mol_of_atoms": 0.79, "density_g_per_cm3": 6.49, "volume_Å3_per_atom": 29.3, "magnetic_order": "none", "formation_energy_with_spin_orbit_eV_per_atom": -0.255, "band_gap_with_spin_orbit_eV": 0.0, "states_at_fermi_level_with_spin_orbit_per_eV_per_atom": 0.34, "dimensions_of_bonding": 3, "is_polar": false, "nearest_neighbours_Å": {"Sn–Se": 2.99, "Sn–Sb": 3.03, "Sn–Te": 3.09}, "neighbours": {"Sn1": "1 Sb at 3.04 Å, 2 Se at 3.06 Å and 3 Te (2 at 3.09 and 1 at 3.12 Å)", "Sn2": "2 Se at 2.99 and 3.01 Å, 1 Sb at 3.03 Å and 3 Te (1 at 3.15, 1 at 3.16 and 1 at 3.18 Å)", "Sb": "6 Sn (4 at 3.03 and 2 at 3.04 Å) [octahedron]", "Te1": "6 Sn (2 at 3.12 and 4 at 3.16 Å)", "Te2": "6 Sn (2 at 3.09, 2 at 3.15 and 2 at 3.18 Å)", "Se": "6 Sn (2 at 2.99, 2 at 3.01 and 2 at 3.06 Å)"}, "lowest_mixture_of_other_formulas": [{"formula": "SnTe", "space_group": "Fm-3m", "share_of_atoms": 0.5, "formation_energy_eV_per_atom": -0.283, "structure_is_from": "the Materials Project"}, {"formula": "SnSe", "space_group": "Pnma", "share_of_atoms": 0.333, "formation_energy_eV_per_atom": -0.478, "structure_is_from": "the Materials Project"}, {"formula": "SnSb", "space_group": "C2/m", "share_of_atoms": 0.167, "formation_energy_eV_per_atom": -0.014, "structure_is_by_analogy": true}], "energy_above_that_mixture_meV_per_atom": 39}, "notes_on_the_results": {"notes": ["Through its 3 Te and 2 Se, each Sn shares edges with 8 Sn, and corners with 9 Sn (Sn–Se/Te–Sn 88 to 180°). That count leaves out Sb.", "The formation energy is relative to grey Sn, rhombohedral Sb, trigonal Te and trigonal Se.", "No moments survive from a start with parallel spins."], "on_the_method": {"known_error": "On compounds with a large volume per atom in our tests, it missed measured formation enthalpies by 0.06 eV per atom and volumes by 1.7% on average. Its competing phases and elements may have used any of our builds. Put on one zero, their energies agreed within 0.13 meV per atom in nine of ten, but about one magnetic run in fifty ended in another state."}}, "run_times": {"relaxation_and_ground_state": ["The learned potential PET-MAD, first guess at the structure, which DFT may not use (12 atoms): 22 s on 4 vCPUs (AMD EPYC).", "r²SCAN+rVV10 single point (12 atoms, 3×3×3 k-mesh, spin-polarised): 22 s on 4 vCPUs (AMD EPYC).", "r²SCAN+rVV10 single point, 3 runs (12 atoms): from 5 s (96 k-points, light settings) to 18 s (294 k-points) on 16 vCPUs, summing to 36 s.", "r²SCAN+rVV10 relaxation, 2 runs (12 atoms): 17 s (5×5×5 k-mesh, 6 steps) and 27 s (294 k-points, 5 steps) on 16 vCPUs (AMD EPYC).", "r²SCAN+rVV10 single point with band energies (12 atoms, 135 k-points, bands at 186 k-points): 24 s on 16 vCPUs (AMD EPYC).", "r²SCAN+rVV10 single point with density of states (12 atoms, 4×4×4 k-mesh, 8×8×8 k-mesh for the density of states): 18 s on 16 vCPUs (AMD EPYC).", "r²SCAN+rVV10+SOC single point with density of states (12 atoms, 4×4×4 k-mesh, 8×8×8 k-mesh for the density of states): 51 s on 16 vCPUs (AMD EPYC).", "Together these used 49 vCPU-minutes."]}}